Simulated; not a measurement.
{"formula": "CaAg2Al", "space_group": "R-3m", "property": "Bader charges", "method": {"name": "r²SCAN, with Bader's analysis of the density", "program": "our DFT code", "known_error": "In our tests on over 100 crystals, our DFT code's and VASP's mean charges of an element differed by 0.01 e in the median, and by about 0.3 e at most, in perchlorates, where our DFT code's match a calculation with all the electrons."}, "notes": ["A Bader charge is not an oxidation state: in a salt it's usually smaller, and in an alloy it also counts how the atoms share the space.", "Our own script averages the atoms' charges, and gives any maximum of the density on a bond between two like atoms of a non-metal or metalloid to those atoms.", "Electrons between the atoms, as in an electride, count as an atom's unless the density has a maximum there."], "structure": {"cell": {"a": 4.552, "c": 14.798}, "sites": [["Ca", "3a", 0, 0, 0], ["Ag", "6c", 0, 0, 0.2046], ["Al", "3b", 0, 0, 0.5]], "relaxed_in": "r²SCAN", "starting_structure": "a calculated one from the Alexandria database"}, "values": {"mean_charges_e": {"Ca": 1.42, "Ag": -1.14, "Al": 0.86}, "mean_basin_volumes_Å3": {"Ca": 15.1, "Ag": 28.4, "Al": 16.8}}, "ground_state": {"method": "r²SCAN", "program": "our DFT code", "energy_above_hull_meV_per_atom": 51, "magnetic_order": "none"}, "notes_on_the_results": {"notes": ["The remaining notes are on the crystal's structure and ground state.", "Another structure of this formula, one from Alexandria in space group Pnma, lies 45 meV per atom below the crystal."]}, "run_times": {"this_property": ["Our DFT code, r²SCAN single point with Bader charges (4 atoms, 2,560 k-points): 20 s on 4 vCPUs (Intel Xeon)."]}}